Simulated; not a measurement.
{"formula": "FeRh4ZnGa2", "space_group": "P4/mmm", "property": "magnetic ground state among collinear orders", "method": {"name": "r²SCAN", "program": "dft", "known_error": "On metals of V to Ni other than oxides and halides in our tests, it told rightly whether a magnet has a net moment or is an antiferromagnet in 82 of 96, made strong magnets' net moments 14% too large on average, and gave moments to 13 of 22 that have no magnetic order. Its competing phases and elements may have used one too. Put on one zero, their energies agreed within 0.13 meV per atom in nine of ten, but about one magnetic run in fifty ended in another state."}, "notes": ["The moments are spins alone, and a site's is that within a sphere whose radius is about 0.4 of its atom's shortest bond.", "Moments that are too large can reverse the polarisation's sign, as they do in iron.", "In our tests r²SCAN made most magnetic metals' net moments too large, a few by over half. A weak moment can be several times too large, and even a large one may not be real."], "caution": "Some of these results are doubtful; see the notes after them.", "structure": {"cell": {"a": 4.227, "c": 5.98}, "sites": [["Fe", "1a", 0, 0, 0], ["Rh", "4i", 0, 0.5, 0.2484], ["Zn", "1d", 0.5, 0.5, 0.5], ["Ga", "1b", 0, 0, 0.5], ["Ga", "1c", 0.5, 0.5, 0]], "relaxed_in": "r²SCAN", "starting_structure": "a calculated one from the Open Quantum Materials Database"}, "values": {"magnetic_order": "ferromagnetic", "kind_of_order_is_decided_in_this_method": true, "net_moment_μB_per_formula_unit": 4.55, "magnetisation_T": 0.5, "site_moments_μB": {"Fe": 3.41, "Rh": 0.34}, "spin_polarisation_at_fermi_level_percent": -9, "list_of_orders": [{"order": "parallel spins", "energy_meV_per_magnetic_atom": 0}, {"order": "spins opposed in none of the Fe–Fe pairs at 4.23 Å and 1/6 at 5.98 Å", "energy_meV_per_magnetic_atom": 36}, {"order": "spins opposed in none of the Fe–Fe pairs at 4.23 Å and 1/3 at 5.98 Å", "energy_meV_per_magnetic_atom": 53}, {"order": "spins opposed in all of the Fe–Fe pairs at 4.23 Å and none at 5.98 Å", "energy_meV_per_magnetic_atom": 119}]}, "ground_state": {"method": "r²SCAN", "program": "dft", "energy_above_hull_meV_per_atom": 0}, "notes_on_the_results": {"notes": ["By their coarse meshes of k-points, the list's energies can be several meV off.", "The polarisation is averaged over about 0.1 eV, and is negative since it favours the minority spin.", "This is the lowest state found from nine collinear starts. The list's distances and energies, per Fe, are from rougher runs with fewer k-points, on the structure relaxed from parallel spins. With the full k-points, and relaxed only where that promised a gain, the best other state of short period (spins opposed in none of the pairs at 4.23 Å and 1/3 at 5.98 Å) lies 57 meV per Fe higher. An order that turns over less often, as with two layers up and two down, or unevenly, as with one spin in four, lies closer to parallel spins, at +36 meV per Fe in the rougher runs, but isn't counted as the best other state. The list leaves out further states, from +144 up."]}}